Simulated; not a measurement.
{"formula": "RuIrB2", "space_group": "P-6m2", "property": "Mössbauer parameters", "of": {"nucleus": "99Ru"}, "method": {"name": "r²SCAN", "program": "dft", "known_error": "In our tests its isomer shifts missed 11 measured ones by 0.06 mm/s on average, of a range of 1.9."}, "notes": ["The parameters are for atoms at rest. Velocities are for the γ ray of 89.4 keV. The coupling is eQVzz, for the excited level's tabulated quadrupole moment Q of +231 mb (Stone, IAEA, INDC(NDS)-0833, 2021).", "The isomer shift is against Ru metal, from the density at the nucleus by a straight line that is fitted to the measured shifts of 11 sites. Four of those are complex ions, which we calculated in salts of our own choice. We haven't compared this nucleus's calculated couplings with measured ones.", "Spin–orbit coupling is left out, which can move the gradients at and beside Ir. In our tests it moved some heavy elements' by next to nothing, and Bi's in Bi₂Se₃ by over half."], "values": {"sites": {"Ru": {"isomer_shift_mm_per_s": -0.28, "quadrupole_coupling_mm_per_s": -0.06, "Vzz_1e21_V_per_m2": -0.72, "asymmetry": 0, "Vzz_axis": "along c"}}}, "structure": {"cell": {"a": 2.934, "c": 5.555}, "sites": [["Ru", "1a", 0, 0, 0], ["Ir", "1b", 0, 0, 0.5], ["B", "2h", "1/3", "2/3", 0.2472]], "relaxed_in": "r²SCAN", "starting_structure": "a calculated one from the Alexandria database"}, "ground_state": {"method": "r²SCAN", "program": "dft", "energy_above_hull_meV_per_atom": 21, "magnetic_order": "none"}, "notes_on_the_results": {"notes": ["By Löwdin's projections, Ru's d orbitals hold 7.18 electrons, and dxy + dx²−y² − (dxz + dyz)/2 − dz² is +0.20, with z along the axis of Vzz. These counts move charge from anions to cations, so they compare only between sites with like neighbours, and to about 0.03 electron. A positive imbalance makes Vzz more positive, but uneven p orbitals, which aren't counted, often outweigh it."]}, "run_times": {"this_property": ["r²SCAN single point with electric field gradients (4 atoms, 28,880 k-points): 9 s on 16 vCPUs (AMD EPYC).", "r²SCAN single point with electric field gradients (4 atoms, 11,760 k-points): 22 s on 4 vCPUs (AMD EPYC).", "r²SCAN single point (4 atoms, 6,348 k-points): 14 s on 4 vCPUs (AMD EPYC).", "Together these used 4.8 vCPU-minutes."]}}